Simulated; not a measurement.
{"formula": "Ni5Si", "space_group": "P-62m", "property": "relaxed structure and formation energy", "method": {"name": "r²SCAN", "program": "dft", "known_error": "On magnetic metals in our tests, it missed measured formation enthalpies by 0.08 eV per atom and volumes by 2% on average. Its competing phases and elements may have used any of our builds. Put on one zero, their energies agreed within 0.13 meV per atom in nine of ten, but about one magnetic run in fifty ended in another state."}, "notes": ["A learned potential took the relaxation's first steps, and DFT finished it. No distortion of lower symmetry was looked for, except any that an order of spins or orbitals brings, so the crystal may be unstable against one.", "The hull is built from a list of measured and predicted phases of these elements, in the same method. Most of those were relaxed by a learned potential and then loosely by DFT, which in a few left the potential's cell as it was.", "In our tests the cohesive energies of 22 transition metals missed by 0.4 eV per atom on average, and a compound carries its elements' errors in proportion.", "The states at the Fermi level are averaged over about 0.1 eV.", "A label such as Ni1 counts that element's sites, in the structure's order.", "The formation energy is relative to ferromagnetic fcc Ni and diamond Si."], "caution": "Some of these results are doubtful; see the notes after them.", "structure": {"cell": {"a": 4.24, "c": 4.011}, "sites": [["Ni", "2c", "1/3", "2/3", 0], ["Ni", "3g", 0.3321, 0, 0.5], ["Si", "1a", 0, 0, 0]], "relaxed_in": "r²SCAN", "before_relaxation": {"source": "a calculated one from the Alexandria database", "space_group": "P-62m", "cell": {"a": 4.296, "c": 4.042}, "sites": [["Ni", "2c", "1/3", "2/3", 0], ["Ni", "3g", 0.3313, 0, 0.5], ["Si", "1a", 0, 0, 0]]}}, "values": {"formation_energy_eV_per_atom": -0.242, "energy_above_hull_meV_per_atom": 49, "cohesive_energy_eV_per_atom": 4.9, "band_gap_eV": 0.0, "states_at_fermi_level_per_eV_per_atom": 0.95, "unenhanced_sommerfeld_coefficient_mJ_per_K2_per_mol_of_atoms": 2.24, "density_g_per_cm3": 8.55, "volume_Å3_per_atom": 10.41, "magnetic_order": "antiferromagnetic", "kind_of_order_is_decided_in_this_method": false, "net_moment_μB_per_formula_unit": 0.0, "dimensions_of_bonding": 3, "is_polar": false, "nearest_neighbours_Å": {"Ni–Ni": 2.44, "Ni–Si": 2.45}, "neighbours": {"Ni1": "9 Ni at 2.45 Å and 3 Si at 2.45 Å [anticuboctahedron]", "Ni2": "10 Ni (2 at 2.44 and 8 at 2.45 Å) and 2 Si at 2.45 Å [anticuboctahedron]", "Si": "12 Ni at 2.45 Å [anticuboctahedron]"}, "lowest_mixture_of_other_formulas": [{"formula": "Ni3Si", "space_group": "Pm-3m", "share_of_atoms": 0.667, "formation_energy_eV_per_atom": -0.437, "structure_is_from": "the Materials Project"}, {"formula": "Ni", "share_of_atoms": 0.333}], "energy_above_that_mixture_meV_per_atom": 49}, "notes_on_the_results": {"notes": ["Another structure of this formula, one from Alexandria in space group Cmmm, lies 21 meV per atom below the crystal. That structure has a formation energy of −0.263 eV per atom and 10.5 Å³ per atom, and is listed with 6 atoms in its primitive cell. On its own mesh of k-points, that structure's gap is zero in r²SCAN.", "The magnetic order is undecided, since the lowest states are too close to rank with confidence. DFT often gives a metal weak moments that the real one lacks, so this one's may not be real."]}, "run_times": {"relaxation_and_ground_state": ["The learned potential PET-OMat, first guess at the structure, which DFT may not use (6 atoms): 11 s on 4 vCPUs (AMD EPYC).", "r²SCAN single point, 15 runs: from 9 s (6 atoms, 9×9×9 k-mesh, light settings) to 36 s (6 atoms, 12×12×12 k-mesh, spin-polarised) on 4 vCPUs (AMD EPYC), summing to 5.1 min.", "r²SCAN single point, 4 runs (12 atoms, spin-polarised): from 13 s (450 k-points, light settings) to 28 s (500 k-points, light settings) on 16 vCPUs (AMD EPYC), summing to 83 s.", "r²SCAN relaxation (6 atoms, 9×9×9 k-mesh, spin-polarised, 5 steps): 21 s on 4 vCPUs (AMD EPYC).", "r²SCAN relaxation (12 atoms, 864 k-points, spin-polarised, 5 steps): 30 s on 16 vCPUs (AMD EPYC).", "r²SCAN single point with band energies (12 atoms, 864 k-points, bands at 158 k-points, spin-polarised): 32 s on 16 vCPUs (AMD EPYC).", "Together these used 61 vCPU-minutes."]}}